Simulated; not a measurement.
{"formula": "C13H13FO4", "space_group": "P2_1", "property": "relaxed structure and formation energy", "method": {"name": "r²SCAN+rVV10", "program": "dft", "known_error": "On molecular and organic crystals with hydrogen in our tests, none with a Hubbard U, it put 14 formation energies 0.1 eV per atom below their measured enthalpies, and made volumes 5% too small, on average. Its competing phases and elements may have used any of our builds. Put on one zero, their energies agreed within 0.13 meV per atom in nine of ten, but about one magnetic run in fifty ended in another state."}, "notes": ["A learned potential took the relaxation's first steps, and DFT finished it. No distortion of lower symmetry was looked for, except any that an order of spins or orbitals brings, so the crystal may be unstable against one.", "The hull is built from a list of measured and predicted phases of these elements, in the same method. Most of those were relaxed by a learned potential and then loosely by DFT, which in a few left the potential's cell as it was.", "The formation energy leaves out zero-point energy, which matters with so much hydrogen.", "The cohesive energy is relative to free atoms, and not to free molecules.", "An organic compound can lie far above the hull and still keep, since its bonds change only over high barriers.", "The groups are judged by their atoms' distances, and leave out bonds to metals.", "A label such as C1 counts that element's sites, in the structure's order.", "The formation energy is relative to graphite, H₂ molecules, O₂ molecules and F₂ molecules.", "Our list of phases has no other structure of this formula, so none was compared.", "In a crystal of molecules, the gap in r²SCAN+rVV10 was typically 35 to 45% narrower than by G₀W₀ in our tests."], "structure": {"cell": {"a": 6.086, "b": 10.53, "c": 8.704, "beta": 106.78}, "sites": [["C", "2a", 0.0256, 0, 0.2032], ["C", "2a", 0.023, 0.6995, 0.4383], ["C", "2a", 0.0298, 0.5552, 0.2137], ["C", "2a", 0.0439, 0.9805, 0.0348], ["C", "2a", 0.1192, 0.7932, 0.5504], ["C", "2a", 0.139, 0.656, 0.3324], ["C", "2a", 0.1482, 0.3974, 0.071], ["C", "2a", 0.221, 0.5043, 0.7891], ["C", "2a", 0.3334, 0.8428, 0.5567], ["C", "2a", 0.355, 0.7051, 0.3396], ["C", "2a", 0.371, 0.4115, 0.024], ["C", "2a", 0.3718, 0.6029, 0.8985], ["C", "2a", 0.4515, 0.7981, 0.4522], ["H", "2a", 0.0258, 0.8264, 0.6316], ["H", "2a", 0.1116, 0.9212, 0.2779], ["H", "2a", 0.1019, 0.2969, 0.0659], ["H", "2a", 0.1337, 0.0245, 0.768], ["H", "2a", 0.1432, 0.1596, 0.5665], ["H", "2a", 0.2132, 0.9412, 0.0404], ["H", "2a", 0.2265, 0.5095, 0.6652], ["H", "2a", 0.2736, 0.6854, 0.9168], ["H", "2a", 0.3813, 0.3369, 0.5413], ["H", "2a", 0.4106, 0.9171, 0.6412], ["H", "2a", 0.4443, 0.6704, 0.2568], ["H", "2a", 0.5023, 0.3457, 0.0907], ["H", "2a", 0.5153, 0.6319, 0.8547], ["O", "2a", 0.0128, 0.0967, 0.9465], ["O", "2a", 0.1768, 0.4466, 0.2283], ["O", "2a", 0.3239, 0.3867, 0.858], ["O", "2a", 0.4609, 0.5362, 0.0476], ["F", "2a", 0.1422, 0.1114, 0.2666]], "relaxed_in": "r²SCAN+rVV10", "before_relaxation": {"source": "a measured one from the Crystallography Open Database", "space_group": "P2_1", "cell": {"a": 6.224, "b": 10.688, "c": 8.855, "beta": 106.7}, "sites": [["C", "2a", 0.0178, 0, 0.1957], ["C", "2a", 0.0276, 0.6988, 0.4348], ["C", "2a", 0.0321, 0.5555, 0.2144], ["C", "2a", 0.0391, 0.9818, 0.0307], ["C", "2a", 0.1226, 0.7918, 0.5436], ["C", "2a", 0.1405, 0.6549, 0.3305], ["C", "2a", 0.1449, 0.3989, 0.0729], ["C", "2a", 0.2219, 0.5022, 0.798], ["C", "2a", 0.331, 0.8397, 0.5497], ["C", "2a", 0.3501, 0.7034, 0.3374], ["C", "2a", 0.3645, 0.4095, 0.0287], ["C", "2a", 0.3716, 0.5981, 0.905], ["C", "2a", 0.4451, 0.7953, 0.4466], ["H", "2a", 0.037, 0.8188, 0.612], ["H", "2a", 0.097, 0.9278, 0.266], ["H", "2a", 0.102, 0.3128, 0.065], ["H", "2a", 0.12, 0.0318, 0.776], ["H", "2a", 0.125, 0.1648, 0.57], ["H", "2a", 0.193, 0.9568, 0.039], ["H", "2a", 0.229, 0.5108, 0.683], ["H", "2a", 0.283, 0.6818, 0.917], ["H", "2a", 0.393, 0.3298, 0.542], ["H", "2a", 0.394, 0.9048, 0.628], ["H", "2a", 0.436, 0.6698, 0.269], ["H", "2a", 0.474, 0.3478, 0.089], ["H", "2a", 0.495, 0.6218, 0.859], ["O", "2a", 0.0073, 0.0969, 0.9441], ["O", "2a", 0.1742, 0.4477, 0.2287], ["O", "2a", 0.3184, 0.3852, 0.8652], ["O", "2a", 0.4577, 0.5315, 0.0525], ["F", "2a", 0.1281, 0.111, 0.2588]]}}, "values": {"formation_energy_eV_per_atom": -0.303, "energy_above_hull_meV_per_atom": 269, "cohesive_energy_eV_per_atom": 4.91, "band_gap_eV": 4.49, "gap_is_direct": false, "least_direct_gap_eV": 4.5, "density_g_per_cm3": 1.57, "volume_Å3_per_atom": 8.62, "magnetic_order": "none", "covalent_groups_of_non_metals_per_formula_unit": {"C13H13FO4": 1}, "dimensions_of_bonding": 0, "is_polar": true, "nearest_neighbours_Å": {"C–H": 1.08, "C–C": 1.39, "C–F": 1.4, "C–O": 1.41}, "neighbours": {"C1": "1 H at 1.09 Å, 1 F at 1.40 Å and 2 C at 1.52 Å", "C2, C5, C9, C10 and C13": "1 H at 1.08 Å and 2 C at 1.39 to 1.40 Å (C–C–C 120°)", "C3 and C11": "1 H at 1.09 to 1.10 Å, 2 O at 1.41 to 1.44 Å and 1 C at 1.50 to 1.53 Å", "C4, C7 and C8": "1 H at 1.09 to 1.10 Å, 1 O at 1.43 to 1.44 Å and 2 C at 1.52 to 1.54 Å", "C6": "3 C (1 at 1.39, 1 at 1.40 and 1 at 1.50 Å)", "C12": "2 H at 1.09 Å (111° apart), 1 O at 1.44 Å and 1 C at 1.52 Å (O–C–C 104°)", "H1, H2, H3, H4, H5, H6, H7, H8, H9, H10, H11, H12 and H13": "1 C at 1.08 to 1.10 Å", "O1, O2, O3 and O4": "2 C at 1.41 to 1.44 Å (102 to 108° apart)", "F": "1 C at 1.40 Å"}, "lowest_mixture_of_other_formulas": [{"formula": "C", "share_of_atoms": 0.387}, {"formula": "H2O", "space_group": "R-3", "share_of_atoms": 0.29, "formation_energy_eV_per_atom": -1.067, "structure_is_from": "the Materials Project"}, {"formula": "CH4", "space_group": "I-43m", "share_of_atoms": 0.161, "formation_energy_eV_per_atom": -0.258, "structure_is_from": "the Materials Project"}, {"formula": "(H3O)F", "space_group": "Pnma", "share_of_atoms": 0.161, "formation_energy_eV_per_atom": -1.363, "structure_is_from": "the Materials Project"}], "energy_above_that_mixture_meV_per_atom": 269}, "measured": ["Measured at 150 K: a = 6.224 Å, b = 10.688 Å, c = 8.855 Å and β = 106.70° (Karban et al., Organic & biomolecular chemistry, 2012; COD 7152132). The relaxed volume is 5.3% smaller. In the measured cell, the relaxed fractional coordinates put every atom but H within 0.10 Å of its measured place, and every H within 0.22 Å. A measured place of H is often rough, above all where it was found with X-rays, which hardly see H and put it too near the atom that it is bonded to."], "notes_on_the_results": {"notes": ["Its volume ends 5% smaller than in the measured structure from which it began. The calculation leaves out thermal and zero-point expansion.", "The strongest bonds, judged by their lengths, form separate C₁₃H₁₃O₄F groups, and the shortest contact between those is H–H at 2.18 Å. Between atoms other than H it is C–F at 3.16 Å.", "No moments survive from a start with parallel spins.", "The band gap is indirect, from Γ to the zone-boundary point k = (0, 0, 0.5). The least direct gap lies at Γ. Here k is in the reciprocal axes of the conventional cell."]}, "run_times": {"relaxation_and_ground_state": ["The learned potential PET-MAD, first guess at the structure, which DFT may not use (62 atoms): 37 s on 4 vCPUs (Intel Xeon).", "r²SCAN+rVV10 single point (62 atoms, 20 k-points, spin-polarised): 21 s on 16 vCPUs (AMD EPYC).", "r²SCAN+rVV10 relaxation, 2 runs (62 atoms): 22 s (72 k-points, 2 steps) and 39 s (20 k-points, 13 steps) on 16 vCPUs (AMD EPYC).", "r²SCAN+rVV10 single point with band energies, 2 runs (62 atoms, 20 k-points): 24 s (bands at 27 k-points) and 36 s (bands at 58 k-points) on 16 vCPUs.", "Together these used 40 vCPU-minutes."]}}